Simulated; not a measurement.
{"formula": "Sr2YAlS5", "space_group": "Cmc2_1", "property": "band gap", "method": {"name": "HSE06, without phonons or spin–orbit coupling, but for the values that name the coupling", "program": "dft", "known_error": "In our tests on 150 semiconductors to which it gave 1 to 4 eV, HSE06 missed the measured gap by 0.3 eV on average, and was up to about 1 eV too narrow in ionic ones."}, "notes": ["Coordinates of k are in the reciprocal axes of the conventional cell."], "values": {"band_gap_eV": 3.12, "gap_type": "indirect", "valence_top_at": "Γ", "conduction_bottom_at": "zone-boundary point k = (0, 1, 0)", "least_direct_gap_eV": 3.3, "least_direct_gap_at": "Γ", "band_gap_with_spin_orbit_eV": 3.11}, "structure": {"cell": {"a": 3.943, "b": 17.657, "c": 12.423}, "sites": [["Sr", "4a", 0, 0.1146, 0], ["Sr", "4a", 0, 0.1262, 0.3548], ["Y", "4a", 0, 0.2066, 0.6523], ["Al", "4a", 0, 0.4437, 0.253], ["S", "4a", 0, 0.0427, 0.6549], ["S", "4a", 0, 0.2935, 0.0056], ["S", "4a", 0, 0.3196, 0.3066], ["S", "4a", 0, 0.3547, 0.6745], ["S", "4a", 0, 0.4975, 0.9086]], "relaxed_in": "r²SCAN", "starting_structure": "a calculated one from the Alexandria database"}, "ground_state": {"method": "r²SCAN", "program": "dft", "energy_above_hull_meV_per_atom": 20, "band_gap_eV": 2.57, "magnetic_order": "none"}, "notes_on_the_results": {"notes": ["The gap with spin–orbit coupling is HSE06's, less the 0.01 eV that the coupling takes from the gap in r²SCAN on this structure."]}, "run_times": {"this_property": ["HSE06 single point with band energies (18 atoms, 24 k-points, bands at 2 k-points): 40 s on 16 vCPUs (AMD EPYC).", "r²SCAN+SOC single point with band energies (18 atoms, 24 k-points, with a search for the band edges over many further k-points): 1.7 min on 16 vCPUs (AMD EPYC).", "Together these used 38 vCPU-minutes.", "Of these, the runs added for a study of the band edges with spin–orbit coupling (methods run: r²SCAN+SOC) used 27 vCPU-minutes.", "A calculation may also rest on runs that weren't added for it."]}}